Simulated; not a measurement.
{"material": "amorphous SiO₂/largely crystalline HfO₂ with an oxide layer of 75% Gd and 25% Mg", "family": "dipole layers between amorphous silica and largely crystalline hafnia", "design": {"dopant": "Gd", "codopant": "Mg", "share": 25}, "added_cations_1e14_per_cm2": {"Gd": 5.44, "Mg": 1.81}, "method": "Learned potentials made this structure. NEP89 quenched the two films, and PET-MAD relaxed them, and then, with every mass set to 25 u, melted the middle of the stack at 5000 K, held it at 3200 K for 4.5 ps, cooled it to 1400 K in 9 ps and then to 100 K, and relaxed it. r²SCAN in VASP at 420 eV (PAW, Γ point, dipole correction) then relaxed it for up to 12 steps, towards 0.12 eV/Å. Atoms tagged 0 stayed where the potentials put them, and those tagged 2 moved as one body. A threshold shift is the vacuum step of a blank, which is the same stack with a layer of HfO₂, less this stack's. The learned potential is poor for open 4f shells, so it melted Y in place of Gd, and only the DFT relaxation tells the two apart. There Gd is trivalent, with its 4f electrons held in the core, so their levels are left out of the gap. Our DFT code has no PAW file of Eu, Gd or Yb with 4f in the core, so VASP calculated these cells. The undoped ones are our DFT code's.", "check_against_measurements": "This method missed its check: for six elements, differences between mean shifts were 0.32 V off, where 0.25 was allowed and predicting no change gives 0.44. That supports a large change's direction, and not its size. The other quantities are unchecked. Measured with Gd alone, in other stacks: about −0.35 V from a cap of unknown dose, though +0.11 V without the gate's silicon overlayer (Caraveo-Frescas et al., Applied Physics Letters, 2012).", "limits": "There is no silicon channel, gate metal or fixed charge, and the layer was put at the interface by hand. The potentials have no explicit long-range electrostatics. PET-MAD's energies favour large dipoles more than r²SCAN's do, so it probably exaggerates differences between layers. The slab's free faces can set its gap. The melt's height is fixed by an assumed volume for each oxide, which the added thickness mostly repeats.", "note": "This is one small glass. Its step scatters from glass to glass by 0.6 to 1.2 V, depending on the layer, so only the mean of many is a prediction. A state's shares are of its weight inside VASP's PAW spheres, and another division would give other shares.", "zero_of_the_shifts": "The blank only adds HfO₂ to HfO₂, which should shift nothing, yet its vacuum step lies 0.26 ± 0.05 V from that of the stack with no layer, for an unknown cause. So the zero of these shifts is unsure by about that much, and those from the blank were mostly more negative than the measured ones.", "threshold_shift_of_all_cells_V": {"mean": -0.456, "standard_error": 0.075, "cells": 126, "mean_from_the_stack_with_no_layer": -0.186}, "r2SCAN": {"vacuum_step_hafnia_less_silica_eV": -0.714, "slab_gap_eV": 4.515, "highest_filled_state_shares": {"O": 0.95, "Si": 0.0, "Hf": 0.05, "Mg": 0.0, "Gd": 0.0}, "lowest_empty_state_shares": {"O": 0.15, "Si": 0.0, "Hf": 0.8, "Mg": 0.0, "Gd": 0.05}, "threshold_shift_V": -0.431, "largest_force_left_eV_per_angstrom": 0.717, "dopants": {"Gd": {"effective_coordination_number": 5.4, "oxygen_bond_angstrom": 2.307, "share_of_its_oxygens_on_Si": 0.78, "share_of_its_oxygens_on_Hf": 0.33}, "Mg": {"effective_coordination_number": 3.95, "oxygen_bond_angstrom": 2.002, "share_of_its_oxygens_on_Si": 0.75, "share_of_its_oxygens_on_Hf": 0.25}}, "Si_O_Si_bridges": 38, "oxygens_on_one_Si": 20, "O_O_bonds": 0}, "structure_from_the_learned_potentials": {"cell_angstrom": [10.5, 10.5, 29.0], "elements": "O O O O O O O O O Si O O Si Si O Si Si Si O O O O O O O Si O O O O O Si O O O O O O O O O O Si Si Si O Si O O O Si O O O Si Si O O Si Si Si O Si O Si Si O O Si O Si Si O Hf O O Hf Hf Hf O O Hf Hf O O O O Hf O O O O Hf Hf Hf Hf Hf O O O O Hf Hf O O O Hf O Hf O O O Hf Hf O O Hf O O Hf O Hf O O O Hf Hf O O O O O O Hf O O O O O O O O O O O O Mg Gd O O Gd O O Gd O O O Gd Mg Gd O O Gd", "tags": "0110111011010100010100100010011100100001110011011111110100010000010011112111221212211112112211111122211222221222112122222212122111112212221211111111111111111111111", "positions_angstrom": [[2.528, 2.356, 7.84], [2.651, 7.99, 11.002], [0.289, 8.411, 10.104], [9.384, 2.866, 5.567], [1.626, 5.749, 14.645], [8.369, 5.704, 14.91], [0.525, 8.628, 13.626], [5.701, 1.542, 8.225], [4.831, 1.705, 10.643], [1.87, 8.579, 9.661], [9.777, 0.232, 5.837], [0.242, 5.297, 12.29], [1.121, 2.605, 8.614], [10.384, 9.339, 14.894], [4.651, 5.591, 5.298], [5.046, 5.304, 8.452], [5.757, 1.38, 6.613], [9.74, 9.629, 9.901], [10.267, 6.33, 7.653], [9.648, 2.758, 11.164], [6.161, 8.542, 7.955], [0.676, 4.146, 8.458], [6.485, 0.717, 15.186], [8.3, 8.687, 6.286], [2.06, 7.514, 8.438], [2.782, 2.344, 6.222], [5.129, 2.778, 16.36], [6.246, 7.569, 5.512], [6.214, 5.723, 7.42], [2.393, 10.056, 9.508], [10.358, 0.362, 10.73], [9.299, 5.472, 11.56], [2.756, 3.814, 5.534], [6.211, 10.37, 6.138], [7.25, 2.369, 10.255], [10.495, 1.789, 7.773], [9.468, 9.701, 8.292], [2.093, 6.323, 6.128], [4.251, 1.66, 5.999], [5.066, 8.921, 10.378], [1.493, 2.199, 10.136], [7.027, 7.285, 10.216], [6.706, 8.83, 6.458], [8.045, 3.649, 6.154], [5.288, 1.168, 16.146], [8.041, 4.457, 11.952], [3.29, 5.213, 6.116], [4.124, 7.611, 12.907], [1.254, 1.897, 12.635], [4.73, 6.634, 9.291], [8.817, 4.22, 15.277], [5.448, 4.027, 9.341], [8.328, 9.396, 10.714], [8.813, 6.988, 12.005], [1.117, 7.121, 7.167], [8.094, 2.862, 11.626], [1.428, 1.684, 5.573], [7.371, 4.934, 5.326], [9.78, 4.975, 8.419], [0.392, 1.771, 11.318], [6.162, 5.963, 5.815], [6.855, 2.518, 6.177], [9.676, 9.382, 6.721], [8.59, 4.231, 7.594], [10.389, 1.69, 6.141], [5.785, 7.852, 9.366], [3.717, 4.89, 7.646], [0.492, 8.458, 6.476], [4.041, 8.623, 11.672], [9.357, 5.369, 9.92], [5.764, 2.464, 9.57], [7.715, 8.04, 11.496], [3.446, 9.05, 23.702], [1.983, 6.834, 16.326], [3.425, 5.604, 16.811], [6.927, 5.609, 20.125], [1.697, 2.649, 23.272], [1.698, 7.898, 23.27], [10.403, 3.871, 18.156], [6.949, 6.609, 23.639], [1.941, 3.086, 18.41], [3.446, 5.234, 22.172], [5.198, 7.897, 23.271], [0.346, 0.346, 15.264], [10.35, 2.569, 19.786], [6.272, 8.587, 16.276], [9.308, 2.122, 17.549], [10.451, 10.485, 22.171], [8.732, 10.124, 17.976], [0.979, 5.645, 17.831], [10.445, 3.8, 23.696], [5.196, 9.365, 21.883], [1.605, 1.43, 19.539], [5.315, 1.476, 19.585], [3.43, 3.702, 17.142], [0.192, 9.272, 18.226], [6.734, 3.824, 17.78], [6.928, 0.07, 19.96], [10.448, 6.61, 23.638], [3.449, 1.36, 23.645], [1.698, 4.114, 21.88], [6.73, 9.259, 18.153], [5.183, 6.361, 19.424], [8.7, 9.368, 21.879], [1.7, 1.387, 21.69], [8.701, 6.639, 21.684], [8.697, 2.647, 23.265], [10.448, 9.052, 23.696], [8.791, 1.288, 19.343], [6.945, 3.798, 23.692], [5.194, 1.386, 21.684], [6.949, 1.358, 23.636], [8.736, 6.381, 19.535], [1.518, 6.595, 19.513], [5.197, 6.636, 21.687], [7.159, 2.553, 19.324], [5.196, 2.648, 23.266], [8.697, 4.117, 21.877], [8.703, 1.389, 21.683], [10.447, 5.233, 22.17], [1.7, 6.636, 21.687], [6.948, 10.482, 22.17], [0.016, 0.036, 19.972], [3.448, 3.801, 23.698], [1.476, 0.305, 17.862], [6.946, 5.234, 22.17], [3.448, 10.483, 22.176], [10.443, 5.274, 20.05], [9.319, 3.106, 14.165], [4.74, 3.196, 18.772], [3.353, 5.715, 19.961], [10.295, 7.817, 19.59], [1.7, 9.362, 21.878], [8.699, 7.9, 23.267], [3.476, 0.653, 19.983], [3.447, 6.609, 23.642], [10.448, 1.359, 23.642], [5.195, 4.115, 21.876], [1.942, 8.035, 18.185], [6.948, 9.05, 23.696], [5.636, 0.578, 17.698], [10.239, 4.216, 16.105], [8.012, 7.606, 18.121], [8.76, 9.469, 14.832], [2.329, 2.819, 15.71], [5.824, 5.518, 17.742], [2.077, 0.856, 16.024], [1.681, 7.042, 12.967], [3.952, 0.405, 15.639], [2.896, 8.226, 15.309], [4.737, 8.999, 14.689], [0.028, 8.306, 16.264], [8.568, 4.812, 18.23], [0.971, 3.66, 14.166], [4.077, 10.145, 12.283], [7.611, 3.395, 16.008], [5.367, 8.248, 19.126], [6.32, 0.295, 11.738], [3.083, 0.876, 10.746], [8.624, 1.267, 15.427], [6.749, 8.753, 12.57], [7.574, 1.749, 12.663], [8.188, 7.568, 15.873]]}, "structure_after_r2SCAN": {"cell_angstrom": [10.5, 10.5, 29.0], "elements": "O O O O O O O O O Si O O Si Si O Si Si Si O O O O O O O Si O O O O O Si O O O O O O O O O O Si Si Si O Si O O O Si O O O Si Si O O Si Si Si O Si O Si Si O O Si O Si Si O Hf O O Hf Hf Hf O O Hf Hf O O O O Hf O O O O Hf Hf Hf Hf Hf O O O O Hf Hf O O O Hf O Hf O O O Hf Hf O O Hf O O Hf O Hf O O O Hf Hf O O O O O O Hf O O O O O O O O O O O O Mg Gd O O Gd O O Gd O O O Gd Mg Gd O O Gd", "tags": "0110111011010100010100100010011100100001110011011111110100010000010011112111221212211112112211111122211222221222112122222212122111112212221211111111111111111111111", "positions_angstrom": [[2.528, 2.356, 7.84], [2.575, 7.859, 10.958], [0.211, 8.315, 10.079], [9.384, 2.866, 5.567], [1.454, 5.514, 14.68], [8.582, 5.612, 14.721], [0.481, 8.62, 13.451], [5.701, 1.542, 8.225], [4.723, 1.666, 10.646], [1.792, 8.532, 9.676], [9.777, 0.232, 5.837], [0.201, 5.212, 12.235], [1.121, 2.605, 8.614], [10.246, 9.335, 14.664], [4.651, 5.591, 5.298], [5.046, 5.304, 8.452], [5.757, 1.38, 6.613], [9.677, 9.547, 9.896], [10.267, 6.33, 7.653], [9.607, 2.658, 11.132], [6.161, 8.542, 7.955], [0.676, 4.146, 8.458], [6.023, 0.458, 14.78], [8.3, 8.687, 6.286], [2.06, 7.514, 8.438], [2.782, 2.344, 6.222], [4.918, 2.397, 16.331], [6.246, 7.569, 5.512], [6.214, 5.723, 7.42], [2.3, 10.022, 9.627], [10.303, 0.278, 10.697], [9.256, 5.435, 11.533], [2.756, 3.814, 5.534], [6.211, 10.37, 6.138], [7.155, 2.29, 10.414], [10.495, 1.789, 7.773], [9.468, 9.701, 8.292], [2.093, 6.323, 6.128], [4.251, 1.66, 5.999], [5.015, 8.901, 10.343], [1.452, 2.169, 10.116], [6.991, 7.239, 10.185], [6.706, 8.83, 6.458], [8.045, 3.649, 6.154], [4.939, 0.83, 15.939], [7.968, 4.437, 11.863], [3.29, 5.213, 6.116], [4.107, 7.419, 12.749], [1.308, 1.686, 12.52], [4.702, 6.631, 9.278], [8.66, 4.04, 14.894], [5.453, 4.004, 9.328], [8.27, 9.333, 10.71], [8.768, 6.943, 11.995], [1.117, 7.121, 7.167], [8.107, 2.812, 11.751], [1.428, 1.684, 5.573], [7.371, 4.934, 5.326], [9.78, 4.975, 8.419], [0.352, 1.67, 11.25], [6.162, 5.963, 5.815], [6.855, 2.518, 6.177], [9.676, 9.382, 6.721], [8.59, 4.231, 7.594], [10.389, 1.69, 6.141], [5.763, 7.843, 9.346], [3.717, 4.89, 7.646], [0.492, 8.458, 6.476], [3.964, 8.503, 11.572], [9.338, 5.362, 9.903], [5.727, 2.425, 9.612], [7.661, 7.981, 11.478], [2.962, 8.698, 23.419], [1.654, 6.713, 16.273], [2.937, 5.595, 17.266], [6.481, 5.36, 19.83], [1.213, 2.297, 22.988], [1.214, 7.546, 22.986], [9.989, 3.655, 17.891], [6.465, 6.257, 23.355], [1.394, 3.01, 18.163], [2.962, 4.882, 21.888], [4.713, 7.545, 22.987], [0.104, 0.384, 15.007], [9.82, 2.199, 19.331], [6.087, 8.313, 15.992], [8.283, 1.89, 17.273], [9.967, 10.132, 21.888], [8.378, 9.791, 17.807], [0.261, 5.569, 17.491], [9.961, 3.447, 23.412], [4.712, 9.012, 21.599], [1.235, 1.26, 19.288], [4.735, 0.9, 19.324], [3.232, 3.566, 17.187], [-0.174, 9.031, 18.139], [6.67, 3.261, 17.393], [6.49, -0.386, 19.708], [9.964, 6.258, 23.355], [2.964, 1.007, 23.361], [1.214, 3.761, 21.597], [6.386, 8.835, 17.922], [4.663, 5.898, 19.134], [8.215, 9.016, 21.595], [1.215, 1.035, 21.407], [8.216, 6.287, 21.4], [8.213, 2.295, 22.981], [9.964, 8.699, 23.412], [8.228, 0.926, 19.108], [6.46, 3.446, 23.408], [4.71, 1.033, 21.401], [6.464, 1.006, 23.352], [8.303, 6.083, 19.262], [1.073, 6.255, 19.256], [4.713, 6.284, 21.403], [6.491, 2.133, 19.086], [4.711, 2.296, 22.982], [8.212, 3.764, 21.593], [8.219, 1.036, 21.399], [9.963, 4.881, 21.886], [1.216, 6.283, 21.403], [6.463, 10.13, 21.886], [-0.395, -0.212, 19.749], [2.963, 3.448, 23.414], [1.04, 0.158, 17.653], [6.462, 4.881, 21.886], [2.963, 10.13, 21.892], [9.988, 4.925, 19.765], [9.2, 3.071, 13.676], [3.696, 2.402, 18.741], [2.862, 5.278, 19.802], [9.877, 7.5, 19.412], [1.216, 9.01, 21.595], [8.214, 7.548, 22.983], [2.936, 0.032, 19.787], [2.963, 6.256, 23.358], [9.964, 1.006, 23.358], [4.711, 3.762, 21.592], [1.542, 7.83, 18.115], [6.464, 8.697, 23.412], [5.31, 0.095, 17.41], [9.928, 3.553, 15.863], [7.729, 7.282, 17.787], [8.617, 9.416, 14.506], [2.255, 2.719, 15.645], [5.152, 4.571, 17.677], [1.776, 0.807, 15.922], [1.665, 6.926, 12.992], [3.549, 0.15, 15.477], [2.67, 7.872, 15.073], [4.53, 8.794, 14.519], [-0.148, 8.307, 16.044], [8.129, 4.553, 17.917], [0.926, 3.463, 14.027], [3.938, 9.988, 12.278], [7.292, 3.359, 15.421], [4.972, 7.743, 18.692], [6.167, 0.252, 11.873], [2.968, 0.842, 10.897], [8.305, 1.153, 15.004], [6.646, 8.629, 12.546], [7.535, 1.648, 12.751], [8.065, 7.497, 15.536]]}, "run_times": ["melt and quench of 2 cells with the learned potential PET-MAD, 64 runs (163 atoms): 2,871 to 4,697 s each on 4 vCPUs (AMD EPYC).", "r²SCAN relaxation in VASP, 126 runs (163 atoms): 988 to 4,144 s each on 16 vCPUs (AMD EPYC, Intel Xeon).", "HSE06 single point in VASP, 4 runs (163 atoms): 1,244 to 1,640 s each on 16 vCPUs (AMD EPYC, Intel Xeon)."]}